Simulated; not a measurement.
{"formula": "SrCa2PuO6", "space_group": "R3", "property": "band gap", "method": {"name": "HSE06, without phonons or spin–orbit coupling", "program": "dft", "known_error": "We have no test on such magnets, and in our tests on four magnetic dioxides of actinides HSE06 missed the measured gap by 0.3 eV on average."}, "notes": ["The least direct gap is taken within one spin.", "HSE06's band edges were sought on its k-mesh, at points where the ground state's bands lie at or near their edges, and where its own levels pointed to a narrower gap. So a place that symmetry doesn't fix is usually taken from those bands, and is only rough.", "Spin–orbit coupling, which is left out, splits a partly filled f shell, and may change this gap markedly.", "Coordinates of k are in the reciprocal axes of the conventional cell.", "The remaining notes are on the crystal's structure and ground state.", "A partly filled 5f shell has several states in r²SCAN, and a calculation can end in one that is up to 0.1 eV per atom above the lowest, with another gap and another ranking of the magnetic orders.", "r²SCAN puts the filled 5f levels of plutonium too high and the empty ones too low, so the real gap may be much wider than r²SCAN's, as it was by 1.5 to 2 eV in our tests of three dioxides.", "r²SCAN can choose the wrong magnetic order, or give one to a crystal that really has none."], "caution": "The crystal's structure or ground state is in some doubt; see the notes after the results.", "values": {"band_gap_eV": 2.76, "gap_type": "indirect, but nearly direct", "valence_top_at": "near k = (0.45, −0.2, 0.15)", "conduction_bottom_at": "near k = (0.22, −0.07, 1.02)", "least_direct_gap_eV": 2.79, "least_direct_gap_at": "zone-boundary point k = (0.5, 0, 0.5)", "band_gap_with_spin_orbit_eV": null}, "structure": {"cell": {"a": 5.883, "c": 15.319}, "sites": [["Sr", "3a", 0, 0, 0], ["Ca", "3a", 0, 0, 0.2153], ["Ca", "3a", 0, 0, 0.7269], ["Pu", "3a", 0, 0, 0.5156], ["O", "9b", 0.0415, 0.3427, 0.115], ["O", "9b", 0.0669, 0.674, 0.2683]], "relaxed_in": "r²SCAN", "starting_structure": "a calculated one from the Alexandria database"}, "ground_state": {"method": "r²SCAN", "program": "dft", "energy_above_hull_meV_per_atom": 68, "band_gap_eV": 0.95, "band_gap_with_spin_orbit_eV": 0.82, "magnetic_order": "ferromagnetic", "kind_of_order_is_decided_in_this_method": false}, "notes_on_the_results": {"notes": ["Both edges belong to the majority spin.", "HSE06 with spin–orbit coupling isn't set up here for magnets. The change that the coupling makes in r²SCAN would leave a gap of 2.63 eV, but what it does to this partly filled shell there needn't hold in HSE06.", "The remaining notes are on the crystal's structure and ground state.", "The ground state's moments on plutonium are the spins alone, without the orbital moments that spin–orbit coupling brings. The real moments on plutonium, and their order, may be quite different, or they may vanish.", "The magnetic order is undecided, since the lowest states are too close to rank with confidence.", "A distortion to a lower symmetry strains the crystal by up to 0.3% and shifts atoms by up to 0.02 Å, which is averaged out in the structure that is given."]}, "run_times": {"this_property": ["HSE06 single point with band energies, 2 runs (10 atoms, 60 k-points, bands at 11 k-points, spin-polarised): 12 to 16 min each on 16 vCPUs (Intel Xeon).", "PBEsol+U single point, 2 runs (10 atoms, 3×3×3 k-mesh, spin-polarised): 24 s to 2.4 min each on 4 vCPUs (Intel Xeon).", "PBEsol+U search for the lowest filling of the orbitals (10 atoms, 3×3×3 k-mesh, spin-polarised, light settings): 68 s on 4 vCPUs (Intel Xeon).", "Together these used 7.7 vCPU-hours."]}}